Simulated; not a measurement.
{"formula": "Cr5Rh6Ir", "space_group": "Immm", "property": "orbital make-up of the electronic states", "method": {"name": "r²SCAN, with Löwdin's projections of the states", "program": "our DFT code", "known_error": "In our tests on 61 crystals, our DFT code and VASP agreed within 0.05 eV on a centre and 1 point on a share nine times in ten, but another choice of orbitals often changes a share by 10 to 60% of itself, and typically moves a centre by 0.1 eV, or by 0.3 for an early metal's d and 0.7 for a metal's p."}, "notes": ["Our DFT code projects the states on free atoms' orbitals, made orthogonal by Löwdin's method, and our own script averages over energy, so counts and shares are approximate.", "A shell's centre is the mean energy of the middle 80% of its filled states, over all its element's atoms, and its marks are the means around their 10% and 90% points. Its count includes its share of the bonds, so a formally empty shell has one too.", "Energies are from the Fermi level, and states are counted down to −12 eV, or −17 for Cr 3d. A shell may have gaps between its marks, so its centre is a mean and needn't be a level. Weight in a distant band can pull a mark far out, and the centre too.", "Densities of states are of both spins, and are converged to about 5%, except beside narrow peaks and in dips. Those at the Fermi level are averaged over about 0.1 eV, so beside a steep edge they take in its tail.", "The rest of the states lies in shells that aren't named, such as most elements' outer s, or in no orbital, as between the atoms. Most metals' empty p shells aren't projected on, so their neighbours' counts and shares take in part of that weight.", "These states are calculated without spin–orbit coupling, which would split Ir 5d.", "The remaining notes are on the crystal's structure and ground state.", "r²SCAN puts the magnetic metals Cr, Fe and Co too low in energy beside many of their compounds, so one that has been made can seem unstable, most of all where that element is among its competing phases.", "r²SCAN can give a metal moments that are too large, or that the real one lacks, and can choose the wrong order.", "r²SCAN's large moments on Cr made several metals' volumes over 5% too large in our tests."], "structure": {"cell": {"a": 3.817, "b": 7.471, "c": 11.447}, "sites": [["Cr", "2a", 0, 0, 0], ["Cr", "4i", 0, 0, 0.3386], ["Cr", "4j", 0.5, 0, 0.1657], ["Rh", "4h", 0, 0.2521, 0.5], ["Rh", "8l", 0, 0.2491, 0.1669], ["Ir", "2d", 0.5, 0, 0.5]], "relaxed_in": "r²SCAN", "starting_structure": "a calculated one from the Alexandria database"}, "values": {"filled_shells": {"Cr 3d": {"electrons_per_atom": 4.9, "centre_eV": -1.98, "lower_mark_eV": -4.5, "upper_mark_eV": -0.4}, "Rh 4d": {"electrons_per_atom": 8.2, "centre_eV": -2.9, "lower_mark_eV": -5.0, "upper_mark_eV": -0.8}, "Ir 5d": {"electrons_per_atom": 7.8, "centre_eV": -3.64, "lower_mark_eV": -5.5, "upper_mark_eV": -0.9}}, "states_at_the_fermi_level_per_eV_per_atom": 0.82, "mean_states_per_eV_per_atom_in_ranges_from_the_fermi_level": {"−1.5 to 0 eV": 1.4, "−0.3 to 0 eV": 1.04, "0 to 0.3 eV": 0.71, "0 to 1.5 eV": 0.74}, "shares_at_the_fermi_level_percent": {"Cr 3d": 39, "Rh 4d": 38, "Ir 5d": 8, "the rest": 16}, "states_at_the_fermi_level_per_eV_per_atom_of_its_element": {"Cr 3d": 0.77, "Rh 4d": 0.61, "Ir 5d": 0.74}}, "ground_state": {"method": "r²SCAN", "program": "our DFT code", "energy_above_hull_meV_per_atom": 7, "magnetic_order": "antiferromagnetic"}, "notes_on_the_results": {"notes": ["Within 1.5 eV of the Fermi level the density of states, per eV and atom and averaged over about 0.1 eV, is highest (1.77) at −0.80 eV. Within 1.5 eV of the Fermi level it is lowest (0.34) at the upper end of that range."]}, "run_times": {"this_property": ["Our DFT code, r²SCAN single point with density of states (24 atoms, 135 k-points, 918-point k-mesh for the density of states, spin-polarised): 3.2 min on 16 vCPUs (Intel Xeon)."]}}